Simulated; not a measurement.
{"formula": "HfZr2As3", "space_group": "Immm", "property": "relaxed structure and formation energy", "method": {"name": "r²SCAN", "program": "dft", "known_error": "On compounds other than oxides and halides in our tests, it missed measured formation enthalpies by 0.06 eV per atom and volumes by 1.6% on average. Its competing phases and elements may have used any of our builds. Put on one zero, their energies agreed within 0.13 meV per atom in nine of ten, but about one magnetic run in fifty ended in another state."}, "notes": ["A learned potential took the relaxation's first steps, and DFT finished it. No distortion of lower symmetry was looked for, except any that an order of spins or orbitals brings, so the crystal may be unstable against one.", "The values with spin–orbit coupling rest on a further run, with no atom moved. All the others leave it out.", "The hull is built from a list of measured and predicted phases of these elements, in the same method. Most of those were relaxed by a learned potential and then loosely by DFT, which in a few left the potential's cell as it was.", "In our tests the cohesive energies of 22 transition metals missed by 0.4 eV per atom on average, and a compound carries its elements' errors in proportion.", "The states at the Fermi level are averaged over about 0.1 eV.", "A label such as As1 counts that element's sites, in the structure's order.", "The formation energy is relative to hcp Hf, ω-Zr (lower in r²SCAN than its usual form) and black As (not its usual form).", "Our list of phases has no other structure of this formula, so none was compared."], "values": {"formation_energy_eV_per_atom": -1.201, "energy_above_hull_meV_per_atom": 73, "cohesive_energy_eV_per_atom": 5.59, "band_gap_eV": 0.0, "states_at_fermi_level_per_eV_per_atom": 0.46, "unenhanced_sommerfeld_coefficient_mJ_per_K2_per_mol_of_atoms": 1.08, "density_g_per_cm3": 8.05, "volume_Å3_per_atom": 20.13, "magnetic_order": "none", "formation_energy_with_spin_orbit_eV_per_atom": -1.2, "band_gap_with_spin_orbit_eV": 0.0, "states_at_fermi_level_with_spin_orbit_per_eV_per_atom": 0.46, "dimensions_of_bonding": 3, "is_polar": false, "nearest_neighbours_Å": {"Hf–As": 2.69, "Zr–As": 2.72}, "neighbours": {"Hf": "6 As (4 at 2.69 and 2 at 2.72 Å) [HfAs₆ octahedron]", "Zr": "6 As (4 at 2.72 and 2 at 2.75 Å) [ZrAs₆ octahedron]", "As1": "2 Hf at 2.72 Å and 4 Zr at 2.75 Å", "As2": "2 Hf at 2.69 Å and 4 Zr at 2.72 Å"}, "shortest_distances_of_other_pairs_Å": {"Zr–Zr": 3.8, "Hf–Zr": 3.8, "Hf–Hf": 3.84}, "lowest_mixture_of_other_formulas": [{"formula": "HfZrAs2", "space_group": "P6_3mc", "share_of_atoms": 0.667, "formation_energy_eV_per_atom": -1.245, "structure_is_from": "OQMD"}, {"formula": "ZrAs", "space_group": "P6_3/mmc", "share_of_atoms": 0.333, "formation_energy_eV_per_atom": -1.332, "structure_is_from": "the Materials Project"}], "energy_above_that_mixture_meV_per_atom": 73}, "structure": {"cell": {"a": 3.843, "b": 5.442, "c": 11.547}, "sites": [["Hf", "2a", 0, 0, 0], ["Zr", "4i", 0, 0, 0.3293], ["As", "2d", 0.5, 0, 0.5], ["As", "4j", 0.5, 0, 0.1629]], "relaxed_in": "r²SCAN", "before_relaxation": {"source": "a calculated one from the Alexandria database", "space_group": "Immm", "cell": {"a": 3.874, "b": 5.439, "c": 11.59}, "sites": [["Hf", "2a", 0, 0, 0], ["Zr", "4i", 0, 0, 0.3289], ["As", "2d", 0.5, 0, 0.5], ["As", "4j", 0.5, 0, 0.1627]]}}, "notes_on_the_results": {"notes": ["Through its 6 As, Hf shares edges with 2 Hf and 10 Zr, and corners with 2 Hf (Hf–As–Hf 180°) and 4 Zr. Through its 6 As, Zr shares edges with 5 Hf and 7 Zr, and corners with 2 Hf and 4 Zr (Zr–As–Zr 176 to 180°).", "No lower state came from starting with parallel or opposed spins."]}, "run_times": {"relaxation_and_ground_state": ["The learned potential PET-MAD, first guess at the structure, which DFT may not use (6 atoms): 16 s on 4 vCPUs (AMD EPYC).", "r²SCAN single point, 12 runs: from 10 s (6 atoms, 243 k-points, light settings) to 43 s (12 atoms, 160 k-points, spin-polarised, light settings) on 4 vCPUs (Intel Xeon), summing to 4.0 min.", "r²SCAN single point, 2 runs (12 atoms, spin-polarised, light settings): 18 s (200 k-points) and 26 s (216 k-points) on 16 vCPUs (Intel Xeon).", "r²SCAN relaxation (6 atoms, 320 k-points, 4 steps): 24 s on 4 vCPUs (Intel Xeon).", "r²SCAN relaxation (6 atoms, 960 k-points, 4 steps): 16 s on 16 vCPUs (Intel Xeon).", "r²SCAN single point with band energies (6 atoms, 432 k-points, bands at 307 k-points): 10 s on 16 vCPUs (Intel Xeon).", "r²SCAN single point with density of states (6 atoms, 144 k-points, 1,152-point k-mesh for the density of states): 22 s on 4 vCPUs (Intel Xeon).", "r²SCAN+SOC single point with density of states (6 atoms, 144 k-points, 1,152-point k-mesh for the density of states): 18 s on 16 vCPUs (Intel Xeon).", "Together these used 44 vCPU-minutes."]}}